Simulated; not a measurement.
{"formula": "CaIr2In5", "space_group": "Immm", "property": "relaxed structure and formation energy", "method": {"name": "r²SCAN", "program": "dft", "known_error": "On alloys and other crystals with few anions or none in our tests, it missed measured formation enthalpies by 0.05 eV per atom and volumes by 1.5% on average. Its competing phases and elements may have used any of our builds. Put on one zero, their energies agreed within 0.13 meV per atom in nine of ten, but about one magnetic run in fifty ended in another state."}, "notes": ["A learned potential took the relaxation's first steps, and DFT finished it. No distortion of lower symmetry was looked for, except any that an order of spins or orbitals brings, so the crystal may be unstable against one.", "The values with spin–orbit coupling rest on a further run, with no atom moved. All the others leave it out.", "The hull is built from a list of measured and predicted phases of these elements, in the same method. Most of those were relaxed by a learned potential and then loosely by DFT, which in a few left the potential's cell as it was.", "In our tests the cohesive energies of 22 transition metals missed by 0.4 eV per atom on average, and a compound carries its elements' errors in proportion.", "The states at the Fermi level are averaged over about 0.1 eV.", "A label such as In1 counts that element's sites, in the structure's order.", "The formation energy is relative to fcc Ca, fcc Ir and tetragonal In.", "Our list of phases has no other structure of this formula, so none was compared."], "structure": {"cell": {"a": 4.1, "b": 8.085, "c": 10.927}, "sites": [["Ca", "2a", 0, 0, 0], ["Ir", "4j", 0.5, 0, 0.2604], ["In", "2d", 0.5, 0, 0.5], ["In", "8l", 0, 0.2045, 0.3498]], "relaxed_in": "r²SCAN", "before_relaxation": {"source": "a guess, made by putting other elements into a known structure and scaling its cell", "space_group": "Immm", "cell": {"a": 4.199, "b": 7.936, "c": 10.899}, "sites": [["Ca", "2a", 0, 0, 0], ["Ir", "4j", 0.5, 0, 0.2634], ["In", "2d", 0.5, 0, 0.5], ["In", "8l", 0, 0.2011, 0.3471]]}}, "values": {"formation_energy_eV_per_atom": -0.345, "energy_above_hull_meV_per_atom": 75, "cohesive_energy_eV_per_atom": 3.89, "band_gap_eV": 0.0, "states_at_fermi_level_per_eV_per_atom": 0.41, "unenhanced_sommerfeld_coefficient_mJ_per_K2_per_mol_of_atoms": 0.97, "density_g_per_cm3": 9.16, "volume_Å3_per_atom": 22.64, "magnetic_order": "none", "formation_energy_with_spin_orbit_eV_per_atom": -0.337, "band_gap_with_spin_orbit_eV": 0.0, "states_at_fermi_level_with_spin_orbit_per_eV_per_atom": 0.43, "dimensions_of_bonding": 3, "is_polar": false, "nearest_neighbours_Å": {"Ir–In": 2.62, "Ca–Ir": 3.51}, "neighbours": {"Ca": "4 Ir at 3.51 Å, 10 In (8 at 3.55 and 2 at 4.04 Å) and 2 Ca at 4.10 Å", "Ir": "7 In (1 at 2.62, 2 at 2.68 and 4 at 2.81 Å) and 2 Ca at 3.51 Å", "In1": "2 Ir at 2.62 Å (180° apart), 8 In at 3.10 Å and 2 Ca at 4.04 Å", "In2": "3 Ir (1 at 2.68 and 2 at 2.81 Å), 6 In at 3.08 to 3.31 Å and 2 Ca at 3.55 Å"}, "lowest_mixture_of_other_formulas": [{"formula": "IrIn2", "space_group": "Fm-3m", "share_of_atoms": 0.375, "formation_energy_eV_per_atom": -0.282, "structure_is_from": "Alexandria"}, {"formula": "CaIrIn4", "space_group": "Pmma", "share_of_atoms": 0.375, "formation_energy_eV_per_atom": -0.466, "structure_is_from": "the Materials Project"}, {"formula": "CaIrIn2", "space_group": "Pnma", "share_of_atoms": 0.25, "formation_energy_eV_per_atom": -0.56, "structure_is_from": "the Materials Project"}], "energy_above_that_mixture_meV_per_atom": 75}, "notes_on_the_results": {"notes": ["No lower state came from starting with parallel or opposed spins."]}, "run_times": {"relaxation_and_ground_state": ["The learned potential PET-MAD, first guess at the structure, which DFT may not use (8 atoms): 20 s on 4 vCPUs (AMD EPYC).", "r²SCAN single point, 6 runs (8 atoms): from 7 s (72 k-points, spin-polarised) to 23 s (288 k-points, spin-polarised, light settings) on 4 vCPUs (AMD EPYC), summing to 94 s.", "r²SCAN single point, 4 runs (16 atoms, 144 k-points, spin-polarised, light settings): 9 to 15 s each on 16 vCPUs (AMD EPYC), summing to 52 s.", "r²SCAN relaxation (8 atoms, 288 k-points, 6 steps): 11 s on 16 vCPUs (AMD EPYC).", "r²SCAN single point with band energies (8 atoms, 288 k-points, bands at 192 k-points): 13 s on 16 vCPUs (AMD EPYC).", "r²SCAN single point with density of states (8 atoms, 135 k-points, 1,080-point k-mesh for the density of states): 12 s on 16 vCPUs (AMD EPYC).", "r²SCAN+SOC single point with density of states (8 atoms, 135 k-points, 1,080-point k-mesh for the density of states): 32 s on 16 vCPUs (AMD EPYC).", "Together these used 40 vCPU-minutes."]}}